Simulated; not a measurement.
{"formula": "RaYCuCoO5", "space_group": "P4/nmm", "property": "electric field gradients and quadrupole couplings", "method": {"name": "r²SCAN+U (U = 3 eV on Cu and 2.3 eV on Co)", "program": "dft", "known_error": "In our tests on 74 crystals, none a known magnet or with a U, 83 quadrupole couplings lay typically 10% from the measured ones, but small ones can be far off, and in four salts with nearly degenerate d orbitals Fe's Mössbauer splittings were mostly 1.6 to 3 times too large."}, "notes": ["The gradients are for atoms at rest. Vzz is the tensor's principal value of largest size. A coupling is the size of eQVzz/h, for the isotope's tabulated quadrupole moment Q (Stone, IAEA, INDC(NDS)-0833, 2021). A site's number counts its element's sites in the structure's order.", "We haven't compared a gradient at Ra with measurement, so the known error doesn't cover it.", "The gradients are those of the magnetic state, whose order, uneven filling of the orbitals or slight distortion can give a site a gradient or an asymmetry that the structure's symmetry forbids. Where it makes a site's atoms differ, the largest is given. An NQR line leaves out the hyperfine field of that order, which would split it.", "The values leave out spin–orbit coupling.", "The remaining notes are on the crystal's structure and ground state.", "Nearly all the compounds of Ra from which the hull is built are copies of like elements' compounds, so a missing competing phase is likelier than usual.", "In our tests on ten oxides and oxychlorides of divalent Cu, the gap in r²SCAN with a U missed measured ones by 0.4 eV on average, and was from 1.0 too narrow to 0.4 too wide.", "r²SCAN+U can choose the wrong magnetic order, or give one to a crystal that really has none.", "Where Cu is beyond divalent, the gap and the moments can be false: r²SCAN with a U gave both to LaCuO₃, whose films are paramagnetic metals (Wang et al., arXiv:2504.07369, 2025)."], "caution": "The crystal's structure or ground state is in some doubt; see the notes after the results.", "values": {"sites": {"Ra": {"Vzz_1e21_V_per_m2": 14.9, "asymmetry": 0.0}, "Y": {"Vzz_1e21_V_per_m2": -1.12, "asymmetry": 0.0}, "Cu": {"Vzz_1e21_V_per_m2": -8.04, "asymmetry": 0.0, "Vzz_axis": "along c", "isotope": "63Cu", "quadrupole_coupling_size_MHz": 42.8, "highest_NQR_line_MHz": 21.4}, "Co": {"Vzz_1e21_V_per_m2": 19.0, "asymmetry": 0.0, "isotope": "59Co", "quadrupole_coupling_size_MHz": 193, "highest_NQR_line_MHz": 41.4}, "O1": {"Vzz_1e21_V_per_m2": 5.56, "asymmetry": 0.0, "isotope": "17O", "quadrupole_coupling_size_MHz": 3.44, "highest_NQR_line_MHz": 1.03}, "O2": {"Vzz_1e21_V_per_m2": 8.64, "asymmetry": 0.51, "isotope": "17O", "quadrupole_coupling_size_MHz": 5.35, "highest_NQR_line_MHz": 1.53}}}, "structure": {"origin_choice": 2, "cell": {"a": 5.52, "c": 7.694}, "sites": [["Ra", "2a", 0.75, 0.25, 0], ["Y", "2b", 0.75, 0.25, 0.5], ["Cu", "2c", 0.25, 0.25, 0.2939], ["Co", "2c", 0.25, 0.25, 0.7442], ["O", "2c", 0.25, 0.25, 0.9762], ["O", "8j", 0.0017, 0.0017, 0.6822]], "relaxed_in": "r²SCAN+U (U = 3 eV on Cu and 2.3 eV on Co)", "starting_structure": "a guess, made by putting other elements into another crystal's structure, with its cell estimated from like compounds, by learned potentials and a fit to DFT's volumes"}, "ground_state": {"method": "r²SCAN+U", "program": "dft", "energy_above_hull_meV_per_atom": 15, "magnetic_order": "antiferromagnetic"}, "notes_on_the_results": {"notes": ["By Löwdin's projections, Cu's d orbitals hold 9.34 electrons, and dxy + dx²−y² − (dxz + dyz)/2 − dz² is −0.53, with z along the axis of Vzz. These counts move charge from anions to cations, so they compare only between sites with like neighbours, and to about 0.03 electron. A positive imbalance makes Vzz more positive, but uneven p orbitals, which aren't counted, often outweigh it.", "The remaining notes are on the crystal's structure and ground state.", "Another structure of this formula, one built by analogy with a form of BaYCuCoO₅, in space group P4mm, lies 6 meV per atom below the crystal.", "The electrons with a U may settle in several states, and this is the lowest that a search found in this cell."]}, "run_times": {"this_property": ["r²SCAN+U single point with electric field gradients (36 atoms, 100 k-points, spin-polarised): 48 s on 16 vCPUs (Intel Xeon).", "r²SCAN+U single point (36 atoms, 100 k-points, spin-polarised): 57 s on 16 vCPUs (Intel Xeon).", "Together these used 28 vCPU-minutes."]}}